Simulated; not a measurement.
{"material": "amorphous Si₄₆Al₂₉Zr₂₅ oxide", "family": "silicate glasses and oxynitrides", "design": {"base": "Si", "second": "Al", "second_percent": 29, "third": "Zr", "third_percent": 25, "fourth": null, "fourth_percent": 0, "nitrogen": 0}, "nominal_atomic_percent": {"Al": 10.16, "O": 64.97, "Si": 16.11, "Zr": 8.76}, "method": "The learned potential PET-MAD-S 1.6 cooled 6 melts of about 99 atoms (starting temperature 3900 to 4300 K) at 85 to 96 K/ps, with its pressure corrected to DFT's, to 45% of their starting temperature, and then to 300 K in a few ps. r²SCAN+rVV10 then relaxed each glass's atoms and volume at 0 K. Springs kept the hot anions from pairing. So fast a quench leaves more disorder than a real glass has, and the composition may really crystallise or unmix. VASP then calculated the cells in r²SCAN+rVV10 at one k-point, without spin. A cell counts as relaxed if no force is over 0.15 eV/Å. A learned potential proposes how the ions follow a strain or a field, and directions in which it slides are pinned. That can leave one cell's modulus a fifth too high. The moduli are Voigt's averages, an upper bound. Neighbours are counted within 1.32 times the cation's usual distance to its three nearest anions, and their means are over the cations. The mean bond length averages each kind of bond's median. The formation energy is from the elements' crystals and molecules, whose runs had their own cutoff and k-meshes, with no correction. The electrons' responses are plain r²SCAN's. The spectrum is of independent electrons on a finer mesh, with the empty bands raised by HSE06's shift. Tauc's line is fitted where α is 30,000 to 200,000 per cm, and no gap is given where it ends well below the cells' lowest transitions. The index is at 633 nm, from ε∞ in a finite field, with that spectrum's dispersion.", "check_against_measurements": {"summary": "Against measurements on dense films and bulk glasses of oxides and oxynitrides, this method's mean error, and its root-mean-square error in a change, were: density 1% low and 5% (45 cases); Young's modulus 18% low and 21% (29 cases); index 1% high and 3% (34 cases); dielectric constant κ 3% low and 37% (76 cases); Tauc gap 13% low and 23% (31 cases, and 1 with no value). Over amorphous materials of all sorts, they were 1% high and 2% for 50 bond lengths, and 1% high and 13% for 53 coordination numbers. No formation energy or thermal conductivity was compared.", "properties": {"density": {"bar": "met", "least_change_taken_as_resolved": "12%"}, "Young's modulus": {"bar": "missed, with an error in a change of 21% (23% among films), against a bar of 11% and 64% for predicting no change", "least_change_taken_as_resolved": "26%"}, "refractive index": {"bar": "missed, with an error in a change of 4.1% among films, against a bar of 3.5% and 19% for predicting no change", "least_change_taken_as_resolved": "7%"}, "dielectric constant κ": {"bar": "missed, with an error in a change of 37% (45% among films), against a bar of 15% and 90% for predicting no change", "least_change_taken_as_resolved": "57%"}, "Tauc gap": {"bar": "missed, with an error in a change of 23%, against a bar of 9% and 39% for predicting no change", "least_change_taken_as_resolved": "26%"}, "mean bond length": {"bar": "missed, with an error in a change of 2.7% among films, against a bar of 2% and 22% for predicting no change", "least_change_taken_as_resolved": "4%"}, "mean coordination number": {"bar": "missed, with an error in a change of 13% (15% among films), against a bar of 10% and 69% for predicting no change", "least_change_taken_as_resolved": "17%"}}}, "density_g_per_cm3": {"mean": 3.359, "standard_error": 0.047, "cells": 6}, "youngs_modulus_gpa": {"mean": 96.337, "standard_error": 3.589, "cells": 6}, "refractive_index": {"mean": 1.73, "standard_error": 0.007, "cells": 4}, "static_dielectric_constant": {"mean": 8.753, "standard_error": 0.302, "cells": 4}, "tauc_gap_ev": {"mean": 5.698, "standard_error": 0.05, "cells": 4}, "mean_coordination": {"mean": 4.625, "standard_error": 0.035, "cells": 6}, "mean_bond_length_angstrom": {"mean": 1.834, "standard_error": 0.007, "cells": 6}, "formation_energy_ev_per_atom": {"mean": -3.168, "standard_error": 0.005, "cells": 6}, "reuss_lower_bound_on_youngs_modulus_gpa": 82.688, "neighbours": {"Al": {"O": {"number": 4.417, "median_distance_angstrom": 1.797}}, "O": {"Al": {"number": 0.687, "median_distance_angstrom": 1.797}, "Si": {"number": 1.0, "median_distance_angstrom": 1.627}, "Zr": {"number": 0.806, "median_distance_angstrom": 2.121}}, "Si": {"O": {"number": 4.021, "median_distance_angstrom": 1.627}}, "Zr": {"O": {"number": 5.981, "median_distance_angstrom": 2.121}}}, "spectrum": {"note": "Near and below the gap it includes the defect states that so fast a quench leaves.", "photon_energy_ev": [4.7, 5.2, 5.7, 6.2, 6.7, 7.2, 7.7, 8.2, 8.7], "epsilon_2": [0.0, 0.001, 0.03, 0.188, 0.697, 1.35, 1.78, 2.011, 2.179]}, "notes_on_the_results": {"remarks": ["HSE06's highest filled and lowest empty levels at Γ, which may be a defect's, lie 5.43, 5.44, 5.43, 5.20 eV apart in the cells. It puts the six levels on each side of the gap 1.24 eV further apart, on average, than r²SCAN does.", "Tauc's line is fitted to the cells' mean r²SCAN spectrum of independent electrons, raised by that much, where α is 30,000 to 200,000 cm⁻¹. α first reaches 10,000 cm⁻¹ at 5.90 eV and 100,000 cm⁻¹ at 6.65 eV.", "The cells' own indices are 1.726, 1.712, 1.739, 1.742, and those cells' mean density is 3.398 g/cm³."]}, "run_times": ["melt and quench on the learned potential PET-MAD-S 1.6 (with VASP's single points, to correct its pressure), 6 runs (97 to 100 atoms): 5,548 to 5,999 s each on 4 vCPUs (AMD EPYC).", "r²SCAN+rVV10 relaxation in VASP, 6 runs (97 to 100 atoms): 183 to 975 s each on 16 vCPUs (AMD EPYC, Intel Xeon).", "r²SCAN response to a field in VASP, 4 runs (97 to 100 atoms): 642 to 4,913 s each on 16 vCPUs (AMD EPYC, Intel Xeon).", "r²SCAN+rVV10 force constants in VASP, 4 runs (97 to 100 atoms): 463 to 1,897 s each on 16 vCPUs (AMD EPYC, Intel Xeon).", "r²SCAN+rVV10 elastic constants in VASP, 6 runs (97 to 100 atoms): 633 to 1,080 s each on 16 vCPUs (AMD EPYC, Intel Xeon).", "HSE06 levels in VASP, 4 runs (97 to 100 atoms): 118 to 260 s each on 16 vCPUs (AMD EPYC, Intel Xeon).", "r²SCAN optical spectrum in VASP, 4 runs (97 to 100 atoms): 550 to 1,197 s each on 16 vCPUs (AMD EPYC)."]}